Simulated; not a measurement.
{"series": "W in silicides, on a metal's site", "what_changes": "the host", "about": "These values are gathered from the members' own records, and the series may have further members that aren't given here. A pair of members is compared in the methods that have both. The methods disagree on it if two put it in opposite orders, each by more than any stated margin, and it's otherwise too close to tell if one is within that margin. Signs are counted likewise. A percentage is null where the mean size is within the margin. Agreement between methods doesn't show that they're right.", "quantities": [{"quantity": "the solution energy from the guest's element, with the replaced atom going to its own pure element, in eV", "methods_and_checks": [{"for": ["C49 TiSi₂ (Ti site)", "TiSi (Ti site)", "TiSi₂ (Ti site)", "Ti₅Si₃ (Ti site)", "CoSi₂ (Co site)", "NiSi (Ni site)", "NiSi₂ (Ni site)", "Ni₂Si (Ni site)", "Ni₃Si (Ni site)", "ZrSi₂ (Zr site)", "NbSi₂ (Nb site)", "MoSi₂ (Mo site)", "Mo₃Si (Mo site)", "CsCl-type RuSi (Ru site)", "RhSi (Rh site)", "Pd₂Si (Pd site)", "TaSi₂ (Ta site)", "IrSi (Ir site)"], "about": "Calculated in the DFT code at 0 K, at r²SCAN's structures, which began from a learned potential's search. The other methods are single points. These solution energies haven't been checked against measurements."}, {"for": ["CoSi (Co site)"], "about": "The other methods are single points. These solution energies haven't been checked against measurements."}], "members": [{"member": "C49 TiSi₂ (Ti site)", "r²SCAN": 1.91, "PBEsol": 1.83, "RPBE": 1.77, "optB86b-vdW": 1.85}, {"member": "TiSi (Ti site)", "r²SCAN": 1.54, "PBEsol": 1.45, "RPBE": 1.46, "optB86b-vdW": 1.5}, {"member": "TiSi₂ (Ti site)", "r²SCAN": 0.54, "PBEsol": 0.52, "RPBE": 0.53, "optB86b-vdW": 0.58}, {"member": "Ti₅Si₃ (Ti site)", "r²SCAN": 0.5, "PBEsol": 0.49, "RPBE": 0.49, "optB86b-vdW": 0.54}, {"member": "CoSi (Co site)"}, {"member": "CoSi₂ (Co site)", "r²SCAN": 3.24, "PBEsol": 3.48, "RPBE": 3.11, "optB86b-vdW": 3.3}, {"member": "NiSi (Ni site)", "r²SCAN": 2.05, "PBEsol": 2.14, "RPBE": 1.81, "optB86b-vdW": 1.95}, {"member": "NiSi₂ (Ni site)", "r²SCAN": 2.1, "PBEsol": 2.2, "RPBE": 2.1, "optB86b-vdW": 2.12}, {"member": "Ni₂Si (Ni site)", "PBEsol": 1.61, "RPBE": 1.36, "optB86b-vdW": 1.45}, {"member": "Ni₃Si (Ni site)", "r²SCAN": 1.89, "PBEsol": 1.87, "RPBE": 1.67, "optB86b-vdW": 1.76}, {"member": "ZrSi₂ (Zr site)", "r²SCAN": 2.96, "PBEsol": 2.74, "RPBE": 2.71, "optB86b-vdW": 2.8}, {"member": "NbSi₂ (Nb site)", "r²SCAN": 0.89, "PBEsol": 0.8, "RPBE": 0.83, "optB86b-vdW": 0.84}, {"member": "MoSi₂ (Mo site)", "note": "Its own record lists a doubt.", "r²SCAN": 0.47, "PBEsol": 0.45, "RPBE": 0.46, "optB86b-vdW": 0.44}, {"member": "Mo₃Si (Mo site)", "r²SCAN": 0.36, "PBEsol": 0.34, "RPBE": 0.34, "optB86b-vdW": 0.34}, {"member": "CsCl-type RuSi (Ru site)", "note": "Its own record lists a doubt.", "r²SCAN": 1.52, "PBEsol": 1.4, "RPBE": 1.41, "optB86b-vdW": 1.35}, {"member": "RhSi (Rh site)", "r²SCAN": 2.55, "PBEsol": 2.44, "RPBE": 2.35, "optB86b-vdW": 2.36}, {"member": "Pd₂Si (Pd site)", "r²SCAN": 2.41, "PBEsol": 2.44, "RPBE": 2.29, "optB86b-vdW": 2.36}, {"member": "TaSi₂ (Ta site)", "r²SCAN": 0.73, "PBEsol": 0.65, "RPBE": 0.67, "optB86b-vdW": 0.68}, {"member": "IrSi (Ir site)", "r²SCAN": 1.85, "PBEsol": 1.74, "RPBE": 1.66, "optB86b-vdW": 1.62}]}, {"quantity": "the migration barrier of the guest and a vacancy as a pair, along the easiest direction, in eV"}, {"quantity": "the activation energy at a fixed concentration of vacancies, in eV"}, {"quantity": "the binding energy of the lowest pair of the guest and a vacancy, positive where they attract, in eV"}]}